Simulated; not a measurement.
{"formula": "C13H9ClO2", "space_group": "P-1", "property": "electric field gradients and quadrupole couplings", "method": {"name": "r²SCAN+rVV10", "program": "dft", "known_error": "In our tests on 74 crystals, 83 quadrupole couplings of various elements lay typically 10% from the measured ones, and within 25% four times in five, though small ones can be far off."}, "notes": ["The gradients are for atoms at rest. Vzz is the tensor's principal value of largest size. A coupling is the size of eQVzz/h, for the isotope's tabulated quadrupole moment Q (Stone, IAEA, INDC(NDS)-0833, 2021). A site's number counts its element's sites in the structure's order.", "Our tests had no ²H. Where water or a CH₃, NH₃ or NH₄ group turns, a measured coupling is an average, and can be far smaller.", "The remaining notes are on the crystal's structure and ground state.", "In a crystal of molecules, the gap in r²SCAN+rVV10 was typically 35 to 45% narrower than by G₀W₀ in our tests."], "caution": "Some of these results are doubtful; see the notes after them.", "structure": {"cell": {"a": 5.936, "b": 8.275, "c": 11.254, "alpha": 108.43, "beta": 103.12, "gamma": 92.93}, "sites": [["C", "2i", 0.0064, 0.4869, 0.3446], ["C", "2i", 0.0561, 0.6989, 0.6853], ["C", "2i", 0.0844, 0.2316, 0.651], ["C", "2i", 0.1569, 0.4057, 0.6831], ["C", "2i", 0.149, 0.8354, 0.4078], ["C", "2i", 0.2405, 0.0309, 0.8981], ["C", "2i", 0.2409, 0.5542, 0.402], ["C", "2i", 0.3125, 0.7279, 0.4337], ["C", "2i", 0.3384, 0.2005, 0.9649], ["C", "2i", 0.3544, 0.9295, 0.8126], ["C", "2i", 0.3529, 0.8349, 0.1416], ["C", "2i", 0.4452, 0.0059, 0.2096], ["C", "2i", 0.4581, 0.7308, 0.0526], ["H", "2i", 0.0842, 0.9773, 0.9137], ["H", "2i", 0.2099, 0.1473, 0.6719], ["H", "2i", 0.2013, 0.9715, 0.4315], ["H", "2i", 0.1951, 0.7824, 0.1567], ["H", "2i", 0.3387, 0.4581, 0.7285], ["H", "2i", 0.3638, 0.4665, 0.4186], ["H", "2i", 0.3599, 0.0897, 0.2757], ["H", "2i", 0.381, 0.5998, -0.0036], ["H", "2i", 0.4954, 0.7785, 0.4776], ["O", "2i", 0.0739, 0.2062, 0.3474], ["O", "2i", 0.2813, 0.7542, 0.756], ["Cl", "2i", 0.207, 0.3291, 0.0777]], "relaxed_in": "r²SCAN+rVV10", "starting_structure": "a measured one from the Crystallography Open Database"}, "values": {"sites": {"C1": {"Vzz_1e21_V_per_m2": 1.99, "asymmetry": 0.89}, "C2": {"Vzz_1e21_V_per_m2": -3.77, "asymmetry": 0.68}, "C3": {"Vzz_1e21_V_per_m2": 3.15, "asymmetry": 0.03}, "C4": {"Vzz_1e21_V_per_m2": 3.35, "asymmetry": 0.14}, "C5": {"Vzz_1e21_V_per_m2": 3.53, "asymmetry": 0.03}, "C6": {"Vzz_1e21_V_per_m2": 1.92, "asymmetry": 0.14}, "C7": {"Vzz_1e21_V_per_m2": 3.31, "asymmetry": 0.13}, "C8": {"Vzz_1e21_V_per_m2": 3.0, "asymmetry": 0.1}, "C9": {"Vzz_1e21_V_per_m2": -3.51, "asymmetry": 0.72}, "C10": {"Vzz_1e21_V_per_m2": -3.68, "asymmetry": 0.62}, "C11": {"Vzz_1e21_V_per_m2": 3.14, "asymmetry": 0.02}, "C12": {"Vzz_1e21_V_per_m2": 2.6, "asymmetry": 0.23}, "C13": {"Vzz_1e21_V_per_m2": 2.31, "asymmetry": 0.31}, "H1": {"Vzz_1e21_V_per_m2": 2.89, "asymmetry": 0.08, "isotope": "2H", "quadrupole_coupling_size_MHz": 0.2, "highest_NQR_line_MHz": 0.154}, "H2": {"Vzz_1e21_V_per_m2": 2.86, "asymmetry": 0.05, "isotope": "2H", "quadrupole_coupling_size_MHz": 0.197, "highest_NQR_line_MHz": 0.15}, "H3": {"Vzz_1e21_V_per_m2": 2.86, "asymmetry": 0.04, "isotope": "2H", "quadrupole_coupling_size_MHz": 0.198, "highest_NQR_line_MHz": 0.15}, "H4": {"Vzz_1e21_V_per_m2": 2.87, "asymmetry": 0.05, "isotope": "2H", "quadrupole_coupling_size_MHz": 0.198, "highest_NQR_line_MHz": 0.151}, "H5": {"Vzz_1e21_V_per_m2": 2.84, "asymmetry": 0.04, "isotope": "2H", "quadrupole_coupling_size_MHz": 0.196, "highest_NQR_line_MHz": 0.149}, "H6": {"Vzz_1e21_V_per_m2": 2.88, "asymmetry": 0.05, "isotope": "2H", "quadrupole_coupling_size_MHz": 0.199, "highest_NQR_line_MHz": 0.152}, "H7": {"Vzz_1e21_V_per_m2": 2.79, "asymmetry": 0.06, "isotope": "2H", "quadrupole_coupling_size_MHz": 0.193, "highest_NQR_line_MHz": 0.148}, "H8": {"Vzz_1e21_V_per_m2": 2.9, "asymmetry": 0.07, "isotope": "2H", "quadrupole_coupling_size_MHz": 0.201, "highest_NQR_line_MHz": 0.154}, "H9": {"Vzz_1e21_V_per_m2": 2.85, "asymmetry": 0.06, "isotope": "2H", "quadrupole_coupling_size_MHz": 0.197, "highest_NQR_line_MHz": 0.151}, "O1": {"Vzz_1e21_V_per_m2": -14.6, "asymmetry": 0.05, "isotope": "17O", "quadrupole_coupling_size_MHz": 9.04, "highest_NQR_line_MHz": 2.71}, "O2": {"Vzz_1e21_V_per_m2": 16.3, "asymmetry": 0.43, "isotope": "17O", "quadrupole_coupling_size_MHz": 10.1, "highest_NQR_line_MHz": 2.93}, "Cl": {"Vzz_1e21_V_per_m2": 34.8, "asymmetry": 0.1, "Vzz_axis": "towards a neighbouring C", "isotope": "35Cl", "quadrupole_coupling_size_MHz": 68.7, "highest_NQR_line_MHz": 34.4}}}, "ground_state": {"method": "r²SCAN+rVV10", "program": "dft", "energy_above_hull_meV_per_atom": 224, "magnetic_order": "none"}, "notes_on_the_results": {"notes": ["By Löwdin's projections, Cl's p orbital along the axis of Vzz holds 1.28 electrons, and the two across it 1.94 each on average. These counts move charge from anions to cations, so they compare only between sites with like neighbours, and to about 0.03 electron. In our tests such counts followed large changes of a gradient, but not always those of about 10%.", "Where the asymmetry is near 1, Vzz's sign and axis say little.", "The remaining notes are on the crystal's structure and ground state.", "Its volume ends 8% smaller than in the measured structure from which it began. The calculation leaves out thermal and zero-point expansion."]}, "run_times": {"this_property": ["r²SCAN+rVV10 single point with electric field gradients (50 atoms, 84 k-points): 13 s on 16 vCPUs (AMD EPYC).", "r²SCAN+rVV10 single point (50 atoms, 84 k-points): 43 s on 16 vCPUs (Intel Xeon).", "Together these used 15 vCPU-minutes."]}}